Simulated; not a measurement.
{"formula": "Cs3CoBr5", "space_group": "I4/mcm", "property": "surface energy and band edges", "of": {"face": "(1 1 0)", "terminations": ["Cs2Br2, with Cs at 1.24 Å beneath it as cut", "Cs, with 2 Br at 0.17 Å beneath it as cut"]}, "method": {"name": "r²SCAN+U+rVV10 (U = 2.3 eV on Co) on a slab", "program": "dft", "known_error": "Magnets with a gap are untested, and on ten faces of other crystals ionisation energies were on average 0.8 eV too low in r²SCAN and 0.4 eV off in HSE06, and up to 1.7 and 1.1 too low. No slab in those tests had a U."}, "notes": ["The slab was started in the crystal's magnetic order, and no other was tried at the face.", "The band edges are the crystal's own, and leave out the face's states in the gap, which either side may hold.", "The moments are sizes, for each element's outermost atoms, however deep those lie. Each is within a sphere whose radius is about 0.4 of its atom's shortest bond, so a change in that bond at the face changes the value by that alone.", "The cut breaks 15.8 Cs–Br (3.54 to 3.90 Å) bonds per nm², for the two new faces together.", "The slab's two sides differ, so its energy and stress are their means, and any pair of numbers is in the order of the terminations.", "In the slab's middle, the orbitals that have a U started from the crystal's own filling. Near its faces they went on from a thinner slab's, which had started from that too. The free atoms were slightly shaken. The outer ions' other fillings weren't searched, and one may lie lower.", "The slab is bare and stoichiometric. A learned potential (PET-OMat) chose its cut and starting positions, from which r²SCAN+U+rVV10 relaxed it, with its middle held. A reconstruction may have been missed.", "The remaining notes are on the crystal's structure and ground state.", "In our tests on five chlorides and bromides, the gap in r²SCAN with a U was up to 1.5 eV too narrow.", "r²SCAN+U+rVV10 can choose the wrong magnetic order, or give one to a crystal that really has none."], "caution": "The crystal's structure or ground state is in some doubt; see the notes after the results.", "structure": {"cell": {"a": 9.471, "c": 15.133}, "sites": [["Cs", "4a", 0, 0, 0.25], ["Cs", "8h", 0.1577, 0.6577, 0], ["Co", "4b", 0, 0.5, 0.25], ["Br", "4c", 0, 0, 0], ["Br", "16l", 0.1453, 0.6453, 0.3437]], "relaxed_in": "r²SCAN+U+rVV10 (U = 2.3 eV on Co)", "starting_structure": "a measured one from the Crystallography Open Database", "slab": {"atoms": 54, "thickness_A": 20.1, "surface_cell": {"a": 10.1, "b": 10.1, "gamma": 97.0}}}, "values": {"mean_surface_energy_J_per_m2": 0.25, "ionisation_energy_eV": [6.11, 5.84], "electron_affinity_eV": [3.02, 2.76], "filled_surface_states_above_valence_top_eV": 0.31, "mean_tensile_surface_stress_averaged_over_directions_N_per_m": 0.1, "outer_atoms_move_out_from_slab_middle_A": [{"Cs": -0.32, "Br": -0.03}, {"Cs": -0.02}], "moment_within_spheres_of_topmost_atoms_μB": [{"Co": 2.59}, {"Co": 2.59}], "their_moment_within_spheres_in_the_crystal_μB": [{"Co": 2.59}, {"Co": 2.59}]}, "ground_state": {"method": "r²SCAN+U+rVV10", "program": "dft", "energy_above_hull_meV_per_atom": 0, "magnetic_order": "ferromagnetic", "kind_of_order_is_decided_in_this_method": false}, "notes_on_the_results": {"notes": ["A calculation of the band edges in HSE06 failed.", "Another cut of this face gives 0.29 J/m².", "The remaining notes are on the crystal's structure and ground state.", "The magnetic order is undecided, since the lowest states are too close to rank with confidence.", "The gap depends on the order: in r²SCAN+U+rVV10 and on the same k-points, another state, with opposed spins and no net moment, has a gap that is 0.08 eV wider."]}, "run_times": {"this_property": ["The learned potential PET-OMat, first guess at the structure, which DFT may not use (18 atoms): 9 s on 4 vCPUs (AMD EPYC).", "The learned potential PET-OMat, screening and relaxations of candidate slabs, 3 runs (at most 96 atoms): from 78 s (1 face) to 5.7 min (13 faces) on 16 vCPUs (AMD EPYC), summing to 8.7 min.", "r²SCAN+U+rVV10 relaxation in a fixed cell, 11 runs (spin-polarised): from 34 s (18 atoms, 16 k-points, 4 steps) to 5.0 min (90 atoms, 4 k-points, cell with vacuum, 4 steps) on 16 vCPUs (AMD EPYC), summing to 25 min.", "r²SCAN+U+rVV10 single point, 15 runs (spin-polarised): from 13 s (18 atoms, 36 k-points) to 4.2 min (108 atoms, 4 k-points, cell with vacuum) on 16 vCPUs (AMD EPYC), summing to 23 min.", "r²SCAN+U+rVV10 single point (18 atoms, 16 k-points, spin-polarised): 32 s on 4 vCPUs (AMD EPYC).", "r²SCAN+U+rVV10 single point with band energies, 4 runs (bands at 14 k-points, spin-polarised, cell with vacuum): from 3.6 min (54 atoms, 4 k-points) to 12 min (108 atoms, 4 k-points) on 16 vCPUs (AMD EPYC), summing to 30 min.", "r²SCAN+U+rVV10 single point with band energies, 2 runs (18 atoms, bands at 1 k-point, spin-polarised): 19 s (2×2×2 k-mesh) and 22 s (16 k-points) on 4 vCPUs (AMD EPYC).", "HSE06 single point with band energies (18 atoms, 2×2×2 k-mesh, bands at 1 k-point, spin-polarised): 26 s on 16 vCPUs (AMD EPYC).", "HSE06 single point, 2 runs (2 k-points, spin-polarised, cell with vacuum): 34 min (54 atoms) and 2.9 h (72 atoms) on 32 vCPUs.", "HSE06 single point, unfinished, 2 runs (36 atoms, 4 k-points, spin-polarised, cell with vacuum): 6.3 to 13 h each on 16 vCPUs (AMD EPYC).", "Together these used 436 vCPU-hours.", "These runs were for 4 cuts of its faces together."]}}